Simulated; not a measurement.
{"formula": "Pd8GaSn2", "space_group": "Immm", "property": "plasma frequency and Fermi velocity", "method": {"name": "r²SCAN", "program": "The DFT code and BoltzTraP2 26.3.1", "known_error": "In our tests on 28 metals, its plasma frequencies missed the measured ones by 13% in the median and were mostly too high, most of all in the magnets Fe and FeSn, at 1.7 and 2.6 times the measured."}, "notes": ["BoltzTraP2 interpolated the bands from 1319 irreducible k-points. The sums over the Fermi surface are at 300 K, without spin–orbit coupling. The plasma frequency is Drude's, unscreened. All electrons are taken to have one mean free path λ, which isn't calculated. Correlations that make electrons heavier are left out."], "structure": {"cell": {"a": 4.126, "b": 7.349, "c": 11.8}, "sites": [["Pd", "4g", 0, 0.2964, 0], ["Pd", "4i", 0, 0, 0.1416], ["Pd", "8l", 0, 0.2355, 0.3415], ["Ga", "2b", 0, 0.5, 0.5], ["Sn", "4j", 0.5, 0, 0.3153]], "relaxed_in": "r²SCAN", "starting_structure": "a calculated one from the Alexandria database"}, "values": {"plasma_frequency_eV": 4.85, "rms_fermi_velocity_1e5_m_per_s": 7.0, "resistivity_times_mean_free_path_1e-16_ohm_m2": 15.2, "lowest_plasma_frequency_eV": 4.62, "highest_plasma_frequency_eV": 5.21, "resistivity_times_mean_free_path_along_best_axis_1e-16_ohm_m2": 13.2, "resistivity_times_mean_free_path_along_worst_axis_1e-16_ohm_m2": 16.8}, "ground_state": {"method": "r²SCAN", "program": "dft", "energy_above_hull_meV_per_atom": 60, "magnetic_order": "none"}, "notes_on_the_results": {"notes": ["The plasma frequency is 5.21 eV along b, 4.70 along c and 4.62 along a, with a root mean square of 4.85. On their own k-mesh, these sums have 0.30 states per eV and atom at the Fermi level.", "The resistivity times λ is 13.2 × 10⁻¹⁶ Ω m² along b, 16.2 along c and 16.8 along a, with a harmonic mean of 15.2."]}, "run_times": {"this_property": ["r²SCAN single point with band energies, 8 runs (11 atoms, 288 k-points): from 22 s (bands at 192 k-points) to 64 s (bands at 660 k-points) on 16 vCPUs (Intel Xeon), summing to 5.1 min.", "BoltzTraP2, band interpolation and Boltzmann transport, 4 runs (11 atoms, 5 bands): from 7 s (77 irreducible k-points) to 12 s (1,319 irreducible k-points) on 4 vCPUs (Intel Xeon), summing to 36 s.", "Together these used 84 vCPU-minutes."]}}